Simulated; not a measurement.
{"formula": "CrCoPt2", "space_group": "P4/mmm", "property": "shifts of the vibrations at Γ with pressure", "method": {"name": "harmonic modes at Γ, from force constants by displacements in r²SCAN, in cells with 2% less and more volume, with the shape and atoms relaxed, in the same magnetic order", "program": "The DFT code, with our own scripts for the modes and their slopes", "known_error": "In our only test on a metal, Sb, the slope was nearly twice the measured one, while in 14 insulators without moments, half of 62 measured slopes, all under 10 cm⁻¹ per GPa, were met within 0.4."}, "notes": ["A Grüneisen parameter is −d ln ν/d ln V, and a slope is that times the frequency over the bulk modulus, both at zero pressure and 0 K.", "In our tests, two codes' Grüneisen parameters differed by up to 0.15 for lines above 170 cm⁻¹, and mostly by up to 0.4 for those from 90 to 150, and none under 90 was compared. For a line near 90 cm⁻¹ that pressure softens fast, they were −5.9 and −4.4.", "In our tests on 20 non-magnetic metals in r²SCAN, 1.5 times the k-points along each axis changed the highest line's Grüneisen parameter by 3% or less in 18, and by 10 and 14% in the other two.", "The k-points can move a metal's low modes far: in our tests a denser mesh raised one by half in one metal, and made a large imaginary one real in another.", "The values leave out spin–orbit coupling.", "The remaining notes are on the crystal's structure and ground state.", "r²SCAN puts the magnetic metals Cr, Fe and Co too low in energy beside many of their compounds, so one that has been made can seem unstable, most of all where that element is among its competing phases.", "r²SCAN can give a metal moments that are too large, or that the real one lacks, and can choose the wrong order."], "caution": "Some of these results are doubtful; see the notes after them.", "structure": {"cell": {"a": 3.879, "c": 3.706}, "sites": [["Cr", "1a", 0, 0, 0], ["Co", "1c", 0.5, 0.5, 0], ["Pt", "2e", 0, 0.5, 0.5]], "relaxed_in": "r²SCAN", "starting_structure": "a calculated one from the Materials Project"}, "values": {"highest_mode_slope_cm-1_per_GPa": 2.5, "highest_mode_gruneisen_parameter": 1.93, "least_gruneisen_parameter_of_modes_from_50_cm-1": 1.9, "modes": [{"frequency_cm-1": 111, "symmetry": "B2u", "allowed_in": "neither Raman nor infrared", "gruneisen_parameter": 1.9, "slope_cm-1_per_GPa": 1.1, "kinetic_energy_and_motion": "Pt 100%"}, {"frequency_cm-1": 151, "symmetry": "Eu", "allowed_in": "infrared", "gruneisen_parameter": 2.0, "slope_cm-1_per_GPa": 1.6, "kinetic_energy_and_motion": "Pt 73%, Cr 20%"}, {"frequency_cm-1": 177, "symmetry": "Eu", "allowed_in": "infrared", "gruneisen_parameter": 2.23, "slope_cm-1_per_GPa": 2.0, "kinetic_energy_and_motion": "Co 65%, Pt 21%"}, {"frequency_cm-1": 206, "symmetry": "A2u", "allowed_in": "infrared", "gruneisen_parameter": 2.82, "slope_cm-1_per_GPa": 3.0, "kinetic_energy_and_motion": "Co 88%"}, {"frequency_cm-1": 225, "symmetry": "Eu", "allowed_in": "infrared", "gruneisen_parameter": 1.98, "slope_cm-1_per_GPa": 2.3, "kinetic_energy_and_motion": "Cr 55%, Pt 29%, Co 16%"}, {"frequency_cm-1": 251, "symmetry": "A2u", "allowed_in": "infrared", "gruneisen_parameter": 1.93, "slope_cm-1_per_GPa": 2.5, "kinetic_energy_and_motion": "Cr 88%"}], "bulk_modulus_GPa": 195, "percent_change_of_axes_for_1_percent_of_volume": {"a": 0.35, "c": 0.31}}, "ground_state": {"method": "r²SCAN", "program": "dft", "energy_above_hull_meV_per_atom": 46, "magnetic_order": "ferrimagnetic"}, "notes_on_the_results": {"notes": ["If it's really a metal, free electrons largely hide the infrared lines.", "A separate calculation of its harmonic spectrum, by frozen waves, found no imaginary mode at its own wavevectors."]}, "run_times": {"this_property": ["r²SCAN relaxation in a fixed cell, 5 runs (4 atoms, 3,718 k-points, spin-polarised, 1 step): 11 to 17 s each on 16 vCPUs (AMD EPYC), summing to 70 s.", "r²SCAN finite-difference Γ-point phonons with their ground state, 3 runs (4 atoms, 3,456 k-points, spin-polarised): 3.3 to 3.9 min each on 16 vCPUs (AMD EPYC), summing to 11 min.", "Together these used 3.2 vCPU-hours."]}}